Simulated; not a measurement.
{"formula": "Cd3Tl2Sb3", "space_group": "C2/m", "property": "refractive index and optical absorption", "method": {"name": "r²SCAN with spin–orbit coupling, by independent particles, with the shift that would give HSE06's gap without the coupling, and without excitons, local fields or phonons", "program": "dft", "known_error": "In our tests it missed 15 measured gaps of compounds of Tl, Pb or Bi by 0.4 eV on average, mostly too low, and eight refractive indices were 4% too high."}, "notes": ["Each transition is smeared by 0.1 eV, which limits how well an onset is placed.", "Local fields, which are strong in a molecule or a molecular ion, would lower the index most along its bonds, and can halve the birefringence.", "The remaining notes are on the crystal's structure and ground state.", "The ground state's band edges weren't searched for again with spin–orbit coupling, so its gap with that may be too wide. The ground state's two gaps alone don't show whether spin–orbit coupling has inverted the bands.", "With spin–orbit coupling a gap in r²SCAN+rVV10 is usually too narrow, unless the bands are inverted, so it needn't be nearer the real one than the gap without."], "caution": "The crystal's structure or ground state is in some doubt; see the notes after the results.", "structure": {"cell": {"a": 17.326, "b": 4.898, "c": 11.945, "beta": 112.95}, "sites": [["Cd", "4i", 0.0542, 0, 0.2746], ["Cd", "4i", 0.366, 0, 0.3383], ["Cd", "4i", 0.3948, 0, 0.9283], ["Tl", "4i", 0.1791, 0, 0.891], ["Tl", "4i", 0.3111, 0, 0.6077], ["Sb", "4i", 0.0876, 0, 0.5299], ["Sb", "4i", 0.19, 0, 0.1862], ["Sb", "4i", 0.4661, 0, 0.186]], "relaxed_in": "r²SCAN+rVV10", "starting_structure": "a calculated one from the Materials Project"}, "values": {"refractive_index_at_long_wavelengths": 5.41, "electronic_permittivity": 29.3, "refractive_index_at_589_nm": 4.66, "refractive_index_at_589_nm_by_polarisation": {"along b": 4.54, "at 13° from c": 4.64, "at 36° from a": 4.82}, "birefringence_at_long_wavelengths": 0.902, "birefringence_at_589_nm": 0.281, "abbe_number": null, "onset_of_direct_absorption_at_1_per_μm_eV": 0.47, "onset_above_band_gap_eV": 0.25, "onset_of_direct_absorption_at_10_per_μm_eV": 0.88, "direct_absorption_at_589_nm_per_μm": 65, "efficiency_of_an_ideal_solar_cell_0.5_μm_thick_by_direct_absorption_percent": 1.9}, "ground_state": {"method": "r²SCAN+rVV10", "program": "dft", "energy_above_hull_meV_per_atom": 0, "magnetic_order": "none"}, "notes_on_the_results": {"notes": ["Every transition is moved up by 0.18 eV, which without the coupling would make the least direct gap 0.60 eV, as in HSE06. The coupling narrows r²SCAN's least direct gap by 0.13 eV, to 0.29 eV, which the shift makes 0.47 eV. It narrows r²SCAN's band gap by 0.18 eV, and the same change turns the 0.40 eV in HSE06 into 0.22 eV.", "Some polarisation reaches 1 per μm at 0.47 eV, and at 0.71 eV all of them do, a spread of 0.24 eV. The first polarisation lies along b and the last at 9° from a, 90° apart.", "Up to 7 eV, the mean ε₂, smoothed, has a peak of 30 at 2.4 eV.", "Light of 589 nm lies above the direct gap, so the index there is the real part of a complex one, which we haven't tested and which can change fast with the wavelength. The mean index doesn't rise from 656 nm to 486, where it is 4.98 and 4.02, so it has no Abbe number.", "Sunlight (AM1.5G) offers 69.0 mA/cm² above the band gap of 0.22 eV, of which a film 500 nm thick on a mirror, with no reflection at its front, absorbs 65.7 by direct transitions. With only the radiative loss of a perfect absorber with that gap, a film's efficiency would be 1.9%.", "Without the coupling, by the same functional and shift, absorption would reach 1 per μm at 0.60 eV, which is 0.20 eV above its band gap of 0.40 eV; the spread between polarisations would be 0.33 eV; at 589 nm the absorption would be 61 per μm and the index 4.86; a film's efficiency would be 8.4%.", "The onsets share the error of HSE06's gap. In our tests on 27 semiconductors to which it gave under 1 eV, HSE06 missed the measured gap by 0.2 eV on average.", "The remaining notes are on the crystal's structure and ground state.", "In r²SCAN+rVV10, a gap as narrow as this crystal's is often half the real one, or less."]}, "run_times": {"this_property": ["r²SCAN single point (16 atoms, 24 k-points): 16 s on 4 vCPUs (AMD EPYC).", "r²SCAN single point (16 atoms, 108 k-points): 12 s on 16 vCPUs (AMD EPYC).", "r²SCAN single point with band energies, 3 runs (16 atoms, 60 k-points): from 20 s (bands at 71 k-points) to 29 s (bands at 106 k-points) on 16 vCPUs (AMD EPYC), summing to 72 s.", "HSE06 single point with band energies, 4 runs (16 atoms, 36 k-points): from 45 s (bands at 10 k-points) to 57 s (bands at 11 k-points) on 32 vCPUs (AMD EPYC), summing to 3.3 min.", "r²SCAN+SOC single point with band energies (16 atoms, 36 k-points, with a search for the band edges over many further k-points): 32 s on 16 vCPUs (AMD EPYC).", "r²SCAN+SOC ground state and band symmetries (16 atoms, 144 k-points): 5.5 min on 16 vCPUs (AMD EPYC).", "r²SCAN+SOC single point with independent-particle optics (16 atoms, 60 k-points, 480-point k-mesh for the optics, 166 empty bands): 37 min on 32 vCPUs (AMD EPYC).", "r²SCAN single point with independent-particle optics, 2 runs (16 atoms, 83 empty bands): 3.2 min (60 k-points, 480-point k-mesh for the optics) and 20 min (81 k-points) on 16 vCPUs (AMD EPYC).", "Together these used 30 vCPU-hours."]}}